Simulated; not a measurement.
{"title": "A matched pair for the selective deposition of Ru: RuO₄, with Si(nPr)Cl₃ as the inhibitor, on Ru(0001) and on SiO₂", "precursor": "RuO₄ [ruthenium tetroxide]", "inhibitor": "Si(nPr)Cl₃ [trichloro(propyl)silane]", "series": ["Selective deposition: RuO₄ [ruthenium tetroxide], after each inhibitor, on two surfaces. The first is bare Ru(0001), and the second is amorphous SiO₂ with 4.1 OH per nm²"], "method": "Plane-wave PAW DFT, on periodic slabs. Learned potentials quenched any glass and proposed the poses and paths, and r²SCAN+rVV10 refined the lowest, so it gives the structures, bond lengths and charges. The other functionals' energies are single points on those structures, with hybrids only where the slab has a gap. A lower pose or path may exist, and only a few sorts of first reaction were searched. On a layer those were up to three sorts at what is left of the surface, and one attack on the inhibitor.", "known_errors": "Such calculations failed our test of whether they predict a measured selectivity. A kinetic rule, which we fixed beforehand, turned their energies into a call of growth on one surface, on the other, or with no selectivity. It was right for 22 of 50 published cases (44%), where always saying “no selectivity” is right for 25. Of the 25 selective cases it got 6 and had 3 backwards, and it called 9 of the other 25 selective. Where all the functionals agreed it was right for 19 of 38. On 24 further cases it got 11, as does that same guess. This tests the slabs, the energies and that rule together, and says nothing of any one energy's accuracy. The simpler comparisons of rates that are given here weren't tested themselves, and neither they nor the methods' agreement should be read as a forecast of whether or where a film grows. Each surface is one small, ideal patch, which is taken to stay as it is. A rate is that of the most reactive site that was found, however scarce, so a face with few such sites can seem as reactive as one with many. Steps, grain boundaries, dirt, later reactions, the precursor's decomposition in the gas and the growth of nuclei are left out, so a ratio of first steps' rates isn't a film's selectivity. This method's transition states missed our check against measurements: r²SCAN+rVV10 put 18 of 19, mostly of small molecules on silicon and metals, lower against the gas than experiments do, and was off by 0.38 eV on average (76% of their mean size, or 3.7 decades in a rate at 250 °C), and rev-vdW-DF2 by 0.30 eV (59%). A second check judged r²SCAN+rVV10's mean errors by pass marks that we fixed beforehand. Its measurements are mostly of small molecules, and its desorptions mostly of weakly bound ones, near 200 K. The 55 free-energy barriers to desorption from metals were 22% off, mostly too high, which passes, but is no better than guessing one value for all (rev-vdW-DF2 was 30% off, mostly too low, and misses). Without Au and Ag r²SCAN+rVV10's error is 32%, which would miss. The 31 on bare oxides and graphite were 18% off, which passes (rev-vdW-DF2 was 29% off, and misses). The 20 prefactors of desorption were 1.5 decades off, mostly too high, which only just passes, but is no better than guessing one value for all. The 16 free-energy barriers to a first reaction on metals were 26% off, mostly too low, which misses (rev-vdW-DF2 was 26% off, mostly too low, and misses). The 14 free-energy barriers to a layer's decomposition on metals were 51% off, mostly too high, which misses, and is no better than guessing one value for all (rev-vdW-DF2 was 50% off, and misses). The worst was four times too high, in a perfect layer that left its fragments no free site, and 3 more layers gave no value. The 10 chances that a precursor reacts at a collision were 4.2 decades off, too high in 8, which misses, and is no better than guessing one value for all (rev-vdW-DF2 was 4.0 decades off, too high in 8, and misses). About half of those references are our estimates from the dose that saturates a face, whereas the calculation is for its best site. The 12 chances that H₂ or CH₄ reacts at a collision with a metal were 1.6 decades off, too high in 12, which passes (rev-vdW-DF2 was 1.0 decades off, too high in 10, and passes). The 43 full layers' densities were 27% off, which misses. On metals the outcome was right for 42 of 43 molecules that react on heating, and 18 of 27 that leave whole, which misses. Another 5 of its slowest cases hadn't ended. No rate was checked for a precursor of Mo, Ru or Hf, on a native oxide, or for any precursor on a layer. The SiO₂ slab isn't in its lowest form. The values here count from the slab as it was prepared, unless they say otherwise.", "definitions": "Energies are electronic ones, in eV, with no zero-point term. A binding energy, a top and a reaction energy count from the surface and the molecule apart, and are negative where they lie lower. A reaction's top is its highest saddle, or what stands in for one, and its products may lie higher still. Its barrier is that top above the whole molecule's bound state, as it's given. No barrier was searched between that state and the gas or a path's start, so the desorption barrier is taken as the binding's size. A reaction's values are those of the site where its path was followed, and its product may lie lower at another. A table of the fastest reaction's rates takes each method's own fastest at each temperature. But on a layer each reaction's way in from the gas was followed too, and gives the top where it's the harder step. A layer's loss counts from the intact layer, with any co-reactant apart. It's that of one of the better-held molecules, so a weaker one may go sooner, and the last ones later. A method that has no value for it is given r²SCAN+rVV10's in the fates. Those and the uptakes are a freshly dosed layer's, before any co-reactant. A star marks what is bound to the surface, and ·H a molecule or ligand that has taken up a hydrogen.", "rates": {"about": "Rates are by transition-state theory, from each named method's energies on r²SCAN+rVV10's structures, with a value for each temperature. The spread is the range of the methods' logarithms. rev-vdW-DF2 and optB88-vdW are close kin, so their agreement shows little. Gases are ideal, with their translation, rigid rotation, symmetry number and spin. Calculated vibrations are r²SCAN+rVV10's harmonic ones, of the whole molecule and of the surface's light atoms that it engages. A small imaginary one counts as real, and any under 50 cm⁻¹ is raised to that. Vibrations from the clean face are r²SCAN+rVV10's harmonic ones for the same sort of state without the inhibitor, so they leave out any entropy that crowding takes. Estimated vibrations come from a rule of ours, which turns a gas's rigid motions into soft vibrations and is fitted to calculated ones, so their prefactors are only typical ones. On 919 calculated states, most of them outside that fit, it misses the free energy's thermal part by 12% on average (about 13-fold in a rate at 280 °C), and by far more with bulky ligands, so it's shifted to match a like calculated state where there is one. Every site is taken to cover 0.2 nm², to match the calculated one, to ignore its neighbours and to trap each molecule that strikes it while it's empty. Desorption follows from that by detailed balance. “At once” marks a constant over kT/h, about 10¹³ s⁻¹, where this theory fails and no spread is given. A reaction's rate is how fast an unreacted site is converted for good, if that were its only reaction. A product can fall back until its by-product leaves, or until a further step uses it up, which is assumed to take a second. Only the time that a site spends unreacted is counted, so a rate can exceed that step's. A reaction with no barrier, whose product lies below the bound molecule, is taken straight from the gas, with no wait as that molecule, so its rate is an upper limit. The rate includes the wait for a molecule, so it can't exceed the collisions, and methods that all reach that limit may still differ on the barrier. Tunnelling, other conformers and a weakly bound molecule's free gliding are left out, so the spread isn't the whole error. These are single steps on an ideal face, and not rates of growth.", "celsius": [150, 250, 350], "pressures_Pa": {"precursor": 10, "inhibitor": 100}}, "surfaces": {"Ru(0001)": {"is": "bare Ru(0001)", "work_function_eV": {"r²SCAN+rVV10": 5.15}}, "SiO₂": {"is": "amorphous SiO₂ with 4.1 OH per nm²", "note": "This is one patch of 1.5 nm² of one glass, whose sites differ from each other and from other patches'. It has strained small rings, and hollows about 5 Å deep.", "slab's_band_edges_from_the_vacuum_eV": {"r²SCAN+rVV10": {"highest_filled": -8.15, "lowest_empty": -1.93}, "HSE06-D3(BJ)": {"highest_filled": -9.09, "lowest_empty": -1.75}}}}, "precursor_on_the_clean_surfaces": {"Ru(0001)": {"cell": "1.01 nm², 64 atoms before the gas, 3×3 k-points and 540 eV", "doubts": ["Some of these results are doubtful; see the notes after them."], "whole_molecule": {"held_by": "9 bonds between its O and the face's Ru and 1 bond between its Ru and the face's Ru", "shortest_distances_Å": {"its O to the face's Ru": 2.13, "its Ru to the face's Ru": 2.78}, "its_most_stretched_bond": "Ru–O, by 17%", "bader_charge_of_the_bound_molecule_e": -1.9, "binding_energy_eV": {"r²SCAN+rVV10": -4.76, "rev-vdW-DF2": -4.09, "optB88-vdW": -4.15, "spread": "0.67 eV (14%)"}, "vibrations": "calculated", "desorption": {"log10_prefactor_per_second_at_250_C": 16.8, "log10_rate_constant_per_second": {"r²SCAN+rVV10": [-39.2, -28.5, -21.2], "rev-vdW-DF2": [-31.1, -21.9, -15.7], "optB88-vdW": [-31.9, -22.5, -16.2], "spread": [8.1, 6.6, 5.5]}}}, "fastest_reaction_by_r²SCAN+rVV10_at_250_C": {"equation": "RuO₄ → RuO₃* + O*", "doubts": ["Some of these results are doubtful; see the notes after them."], "sort": "scission of its Ru–O bond", "lengths_at_its_top_Å": {"Ru–O, parting": 2.31}, "bader_charge_of_the_gas's_atoms_at_its_end_e": -2.4, "barrier_eV": "Its top lies below the bound state that is given.", "top_eV": {"r²SCAN+rVV10": -5.26, "rev-vdW-DF2": -4.54, "optB88-vdW": -4.56, "spread": "0.72 eV (14%)"}, "reaction_energy_eV": {"r²SCAN+rVV10": -5.64, "rev-vdW-DF2": -4.83, "optB88-vdW": -4.86, "spread": "0.81 eV (14%)"}, "vibrations": "calculated", "notes_on_the_results": {"doubts": ["One of its bonds parts where no saddle was located, so its saddle is that of another stage.", "Its reaction energy is that of a lower form of the product, to which no way was calculated."]}}, "log10_rate_of_the_fastest_reaction_per_site_per_second": {"r²SCAN+rVV10": [4.3, 4.3, 4.2], "rev-vdW-DF2": [4.3, 4.3, 4.2], "optB88-vdW": [4.3, 4.3, 4.2], "spread": [0.0, 0.0, 0.0]}, "notes_on_the_results": {"doubts": ["The search for poses also met a reacted state (RuO₄ → RuO₂* + O* + O*) at about -6.7 eV in r²SCAN+rVV10, below the bound molecule and every product on the surface that is given. No path to it is given, so the molecule may be held more firmly than these values and rates suggest.", "One of its paths starts from a minimum at about -5.3 eV in r²SCAN+rVV10, which lies below the bound molecule but wasn't counted as whole. A molecule that settles there is held more firmly, and may face higher barriers, than is given."]}}, "SiO₂": {"cell": "1.45 nm², 101 atoms before the gas, 1×1 k-points and 540 eV", "whole_molecule": {"held_by": "no bond or hydrogen bond, going by distances", "shortest_distances_Å": {"its Ru to the face's O": 3.24}, "bader_charge_of_the_bound_molecule_e": -0.02, "binding_energy_eV": {"r²SCAN+rVV10": -0.64, "rev-vdW-DF2": -0.49, "optB88-vdW": -0.7, "HSE06-D3(BJ)": -0.7, "ωB97M-V": -0.62, "spread": "0.21 eV (33%)"}, "vibrations": "calculated", "desorption": {"log10_prefactor_per_second_at_250_C": 15.2, "log10_rate_constant_per_second": {"r²SCAN+rVV10": [8.9, 10.1, 10.9], "rev-vdW-DF2": [10.6, 11.5, 12.1], "optB88-vdW": [8.2, 9.5, 10.4], "HSE06-D3(BJ)": [8.2, 9.6, 10.5], "ωB97M-V": [9.1, 10.3, 11.1], "spread": [2.4, 2.0, 1.7]}}}, "fastest_reaction_by_r²SCAN+rVV10_at_250_C": {"equation": "O–H* + RuO₄ → O–RuO₃(OH)*", "doubts": ["Some of these results are doubtful; see the notes after them."], "sort": "addition of the face's O–H to its oxo ligand", "lengths_at_its_top_Å": {"O–H, parting": 1.39, "H–O, forming": 1.07, "Ru–O, forming": 2.22}, "bader_charge_of_the_gas's_atoms_at_its_end_e": -0.1, "barrier_eV": {"r²SCAN+rVV10": 1.28, "rev-vdW-DF2": 1.2, "optB88-vdW": 1.24, "HSE06-D3(BJ)": 1.5, "ωB97M-V": 1.59, "spread": "0.39 eV (30%)"}, "top_eV": {"r²SCAN+rVV10": 0.64, "rev-vdW-DF2": 0.71, "optB88-vdW": 0.53, "HSE06-D3(BJ)": 0.81, "ωB97M-V": 0.97, "spread": "0.44 eV (69%)"}, "reaction_energy_eV": {"r²SCAN+rVV10": 0.51, "rev-vdW-DF2": 0.62, "optB88-vdW": 0.41, "HSE06-D3(BJ)": 0.64, "ωB97M-V": 0.67, "spread": "0.26 eV (51%)"}, "vibrations": "calculated", "log10_prefactor_per_second_at_250_C": 11.0, "notes_on_the_results": {"doubts": ["By r²SCAN+rVV10 at 250 °C its product mostly falls back, so its rate rests on the assumed further step, and would be higher if that is quicker."]}}, "log10_rate_of_the_fastest_reaction_per_site_per_second": {"r²SCAN+rVV10": [-19.1, -17.8, -16.9], "rev-vdW-DF2": [-20.4, -18.8, -17.7], "optB88-vdW": [-17.9, -16.8, -16.0], "HSE06-D3(BJ)": [-20.7, -19.1, -17.9], "ωB97M-V": [-21.1, -19.4, -18.2], "spread": [3.2, 2.6, 2.2]}}}, "inhibitor_on_the_clean_surfaces": {"Ru(0001)": {"cell": "1.01 nm², 64 atoms before the gas, 3×3 k-points and 510 eV", "whole_molecule": {"held_by": "2 bonds between its Cl and the face's Ru", "shortest_distances_Å": {"its Cl to the face's Ru": 2.6}, "bader_charge_of_the_bound_molecule_e": -0.05, "binding_energy_eV": {"r²SCAN+rVV10": -1.11, "rev-vdW-DF2": -0.83, "optB88-vdW": -0.91, "spread": "0.28 eV (25%)"}, "vibrations": "calculated", "desorption": {"log10_prefactor_per_second_at_250_C": 17.7, "log10_rate_constant_per_second": {"r²SCAN+rVV10": [5.3, 7.7, 9.3], "rev-vdW-DF2": [8.6, 10.4, 11.5], "optB88-vdW": [7.6, 9.5, 10.8], "spread": [3.3, 2.7, 2.2]}}}, "fastest_reaction_by_r²SCAN+rVV10_at_250_C": {"equation": "Si(nPr)Cl₃ → SiC₃H₇Cl* + Cl* + Cl*, in which further bonds part too", "doubts": ["Some of these results are doubtful; see the notes after them."], "sort": "scission of its Si–Cl bond", "lengths_at_its_top_Å": {"Si–Cl, parting": 2.14}, "bader_charge_of_the_gas's_atoms_at_its_end_e": -0.69, "barrier_eV": {"r²SCAN+rVV10": 0.38, "rev-vdW-DF2": 0.38, "optB88-vdW": 0.45, "spread": "0.07 eV (18%)"}, "top_eV": {"r²SCAN+rVV10": -0.73, "rev-vdW-DF2": -0.45, "optB88-vdW": -0.46, "spread": "0.28 eV (38%)"}, "reaction_energy_eV": {"r²SCAN+rVV10": -4.07, "rev-vdW-DF2": -3.61, "optB88-vdW": -3.47, "spread": "0.60 eV (15%)"}, "vibrations": "calculated", "log10_prefactor_per_second_at_250_C": 12.4, "notes_on_the_results": {"doubts": ["Bonds other than its own changed too, and the energies include that.", "Its reaction energy is that of a lower form of the product, to which no way was calculated."]}}, "log10_rate_of_the_fastest_reaction_per_site_per_second": {"r²SCAN+rVV10": [5.3, 5.2, 5.0], "rev-vdW-DF2": [4.8, 3.9, 3.2], "optB88-vdW": [4.8, 4.0, 3.3], "spread": [0.5, 1.3, 1.8]}, "other_reactions": [{"equation": "Si(nPr)Cl₃ → SiC₃H₇* + Cl* + Cl* + Cl*", "doubts": ["Some of these results are doubtful; see the notes after them."], "r²SCAN+rVV10": {"reaction_energy_eV": -4.7}, "notes_on_the_results": {"doubts": ["Its reaction energy is that of a lower form of the product, to which no way was calculated."]}}]}, "SiO₂": {"cell": "1.45 nm², 101 atoms before the gas, 1×1 k-points and 540 eV", "whole_molecule": {"held_by": "2 hydrogen bonds between its Cl and the face's H", "shortest_distances_Å": {"its Cl to the face's H": 2.34}, "bader_charge_of_the_bound_molecule_e": 0.04, "binding_energy_eV": {"r²SCAN+rVV10": -0.82, "rev-vdW-DF2": -0.78, "optB88-vdW": -1.09, "HSE06-D3(BJ)": -0.99, "ωB97M-V": -0.88, "spread": "0.31 eV (38%)"}, "vibrations": "calculated", "desorption": {"log10_prefactor_per_second_at_250_C": 17.7, "log10_rate_constant_per_second": {"r²SCAN+rVV10": [9.2, 10.8, 11.9], "rev-vdW-DF2": [9.7, 11.2, 12.2], "optB88-vdW": [6.0, 8.2, 9.7], "HSE06-D3(BJ)": [7.2, 9.3, 10.6], "ωB97M-V": [8.5, 10.3, 11.4], "spread": [3.7, 3.0, 2.5]}}}, "fastest_reaction_by_r²SCAN+rVV10_at_250_C": {"equation": "O–H* + Si(nPr)Cl₃ → O–Si(nPr)Cl₂* + HCl", "sort": "exchange of its Cl with the face's O–H", "lengths_at_its_top_Å": {"O–H, parting": 0.97, "Si–Cl, parting": 2.23, "H–Cl, forming": 2.19, "Si–O, forming": 1.95}, "barrier_eV": {"r²SCAN+rVV10": 1.28, "rev-vdW-DF2": 1.29, "optB88-vdW": 1.46, "HSE06-D3(BJ)": 1.38, "ωB97M-V": 1.34, "spread": "0.18 eV (14%)"}, "top_eV": {"r²SCAN+rVV10": 0.46, "rev-vdW-DF2": 0.51, "optB88-vdW": 0.36, "HSE06-D3(BJ)": 0.39, "ωB97M-V": 0.45, "spread": "0.15 eV (33%)"}, "reaction_energy_with_the_by_product_in_the_gas_eV": {"r²SCAN+rVV10": -0.51, "rev-vdW-DF2": -0.44, "optB88-vdW": -0.62, "HSE06-D3(BJ)": -0.58, "ωB97M-V": -0.56, "spread": "0.18 eV (35%)"}, "the_same_with_the_product_settled_to_a_lower_form_which_the_rates_do_not_use_eV": {"r²SCAN+rVV10": -0.67, "rev-vdW-DF2": -0.6, "optB88-vdW": -0.78, "HSE06-D3(BJ)": -0.76, "ωB97M-V": -0.71, "spread": "0.18 eV (27%)"}, "desorption_barrier_of_the_by_product_eV": {"r²SCAN+rVV10": 0.48, "rev-vdW-DF2": 0.46, "optB88-vdW": 0.54, "HSE06-D3(BJ)": 0.49, "ωB97M-V": 0.43, "spread": "0.11 eV (23%)"}, "vibrations": "calculated", "log10_prefactor_per_second_at_250_C": 11.4}, "log10_rate_of_the_fastest_reaction_per_site_per_second": {"r²SCAN+rVV10": [-7.7, -6.5, -5.6], "rev-vdW-DF2": [-8.3, -7.0, -6.0], "optB88-vdW": [-6.6, -5.6, -4.9], "HSE06-D3(BJ)": [-6.9, -5.8, -5.1], "ωB97M-V": [-7.6, -6.4, -5.6], "spread": [1.7, 1.4, 1.1]}}}, "inhibitor_layers": {"Ru(0001)": {"form": "a layer of SiC₃H₇Cl and Cl from Si(nPr)Cl₃, held by Si–Ru and Cl–Ru bonds (Si(nPr)Cl₃ → SiC₃H₇Cl* + 2 Cl*)", "doubts": ["Some of these results are doubtful; see the notes after them."], "molecules_in_the_cell": 2, "molecules_per_nm2": 1.3, "height_Å": 5.3, "bonds_to_the_face_of_its_largest_fragment": {"Si–Ru": {"for_each_molecule": 2.0, "mean_Å": 2.35}, "Cl–Ru": {"for_each_molecule": 1.0, "mean_Å": 2.51}}, "share_of_the_face_hidden_from_above": 0.64, "widest_opening_from_above_Å": 4.7, "widest_opening_with_one_missing_Å": 6.9, "energy_of_adding_the_first_eV": {"r²SCAN+rVV10": -4.3, "rev-vdW-DF2": -3.79, "optB88-vdW": -3.65, "spread": "0.65 eV (15%)"}, "loss_by_heat": {"equation": "C₃H₇ClSi* → C₃H₇* + ClSi*", "doubts": ["Some of these results are doubtful; see the notes after them."], "top_eV": {"r²SCAN+rVV10": 0.76, "rev-vdW-DF2": 0.72, "optB88-vdW": 0.77, "spread": "0.05 eV (7%)"}, "reaction_energy_eV": {"r²SCAN+rVV10": 0.27, "rev-vdW-DF2": 0.27, "optB88-vdW": 0.35, "spread": "0.08 eV (30%)"}, "vibrations": "estimated", "log10_rate_of_crossing_its_top_per_molecule_per_second": {"r²SCAN+rVV10": [3.9, 5.7, 7.0], "rev-vdW-DF2": [4.4, 6.1, 7.3], "optB88-vdW": [3.8, 5.7, 6.9], "spread": [0.6, 0.4, 0.4]}, "notes_on_the_results": {"doubts": ["By r²SCAN+rVV10 at 250 °C its product mostly falls back, so its rate of crossing is an upper limit on its decomposing by this path.", "A stretch of its way has no located saddle, and a higher one may lie there.", "Its top has no imaginary vibration among the atoms that were moved, so it's very flat, or needs more of the face to move.", "In C₃H₇ClSi* → C₃H₇* + ClSi* nothing was followed to the gas. Its products lie where the path ended, which may be far above their lowest places. So the molecule may decompose nearly as fast as it crosses that top."]}}, "notes_on_the_results": {"doubts": ["A lone molecule's first product reacted further as DFT relaxed it, and the layer is of what it became. In a crowded layer that might not happen."]}}, "SiO₂": {"form": "a layer of SiC₃H₇Cl₂ from Si(nPr)Cl₃, held by Si–O bonds, in place of some of the face's H (Si(nPr)Cl₃ + H* → SiC₃H₇Cl₂* + HCl)", "molecules_in_the_cell": 4, "molecules_per_nm2": 2.8, "height_Å": 4.1, "bonds_to_the_face": {"Si–O": {"for_each_molecule": 1.0, "mean_Å": 1.63}}, "share_of_the_face_hidden_from_above": 0.9, "widest_opening_from_above_Å": 2.2, "widest_opening_with_one_missing_Å": 4.4, "face's_protons_left_in_the_cell": {"O–H": 2}, "energy_of_adding_the_first_eV": {"r²SCAN+rVV10": -0.7, "rev-vdW-DF2": -0.65, "optB88-vdW": -0.85, "HSE06-D3(BJ)": -0.8, "ωB97M-V": -0.76, "spread": "0.20 eV (29%)"}, "notes_on_the_results": {"doubts": ["By r²SCAN+rVV10 this form wouldn't be taken up in 100 s at 100 Pa and then stay for a second, between 100 and 300 °C, so the layer may not form."]}}}, "precursor_on_a_full_layer": {"Ru(0001)": {"note": "These take the layer as given, though r²SCAN+rVV10 doesn't show it to stay at 150 or 250 or 350 °C.", "cell": "1.57 nm², with 128 atoms in the slab and its layer, 2×2 k-points and a cutoff of 540 eV", "not_searched": ["No further reaction was searched, since in the learned potential the precursor reacts freely with the face itself."], "whole_molecule": {"held_by": "bonding of its O to the face's Ru and bonding of its Ru to the face's Ru", "shortest_distances_Å": {"its O to the face's Ru": 1.91, "its Ru to the face's Ru": 2.58}, "height_of_its_Ru_above_the_undisturbed_layer's_highest_heavy_atom_Å": -3.3, "bader_charge_of_the_bound_molecule_e": -1.67, "binding_energy_eV": {"r²SCAN+rVV10": -4.7, "rev-vdW-DF2": -4.09, "optB88-vdW": -4.16, "spread": "0.61 eV (13%)"}, "vibrations": "estimated", "desorption": {"log10_prefactor_per_second_at_250_C": 17.7, "log10_rate_constant_per_second": {"r²SCAN+rVV10": [-38.0, -27.4, -20.1], "rev-vdW-DF2": [-30.9, -21.5, -15.3], "optB88-vdW": [-31.7, -22.2, -15.8], "spread": [7.1, 5.9, 4.8]}}}, "fastest_reaction_by_r²SCAN+rVV10_at_250_C": {"equation": "RuO₄ → its products* (Ru–O parted)", "doubts": ["Some of these results are doubtful; see the notes after them."], "sort": "the reaction of a pose as DFT relaxed it", "reaction_energy_eV": {"r²SCAN+rVV10": -5.69, "rev-vdW-DF2": -4.99, "optB88-vdW": -5.02, "spread": "0.70 eV (12%)"}, "vibrations": "estimated", "notes_on_the_results": {"doubts": ["No barrier was found on the path to its product, so its rate is an upper limit.", "That nothing hinders its way from the gas is the learned potential's finding alone."]}}, "log10_rate_of_the_fastest_reaction_per_site_per_second": {"r²SCAN+rVV10": [4.3, 4.3, 4.2], "rev-vdW-DF2": [4.3, 4.3, 4.2], "optB88-vdW": [4.3, 4.3, 4.2], "spread": [0.0, 0.0, 0.0]}, "other_reactions": [{"doubts": ["Some of these results are doubtful; see the notes after them."], "r²SCAN+rVV10": {"reaction_energy_eV": -5.88}, "notes_on_the_results": {"doubts": ["Its top is a constrained structure, and no saddle.", "Its top is a structure with its reacting bonds held near the proposed lengths, since DFT's own scan from there met no smooth crest (a tenth of such scans rose by over 0.2 eV and then fell).", "Other bonds changed too, or an inhibitor was pushed up, and the energies include that."]}}]}, "SiO₂": "It wasn't calculated, since this layer isn't shown to stay at any of these temperatures, by any of the methods."}, "precursor_on_a_layer_with_one_molecule_missing": {"Ru(0001)": {"note": "These take the layer as given, though r²SCAN+rVV10 doesn't show it to stay at 150 or 250 or 350 °C.", "cell": "1.57 nm², with 114 atoms in the slab and its layer, 2×2 k-points and a cutoff of 540 eV", "not_searched": ["No further reaction was searched, since in the learned potential the precursor reacts freely with the face itself."], "whole_molecule": {"held_by": "bonding of its O to the face's Ru and bonding of its Ru to the face's Ru", "shortest_distances_Å": {"its O to the face's Ru": 1.9, "its Ru to the face's Ru": 2.55}, "height_of_its_Ru_above_the_undisturbed_layer's_highest_heavy_atom_Å": -1.1, "bader_charge_of_the_bound_molecule_e": -1.56, "binding_energy_eV": {"r²SCAN+rVV10": -4.78, "rev-vdW-DF2": -4.19, "optB88-vdW": -4.24, "spread": "0.59 eV (12%)"}, "vibrations": "estimated", "desorption": {"log10_prefactor_per_second_at_250_C": 17.7, "log10_rate_constant_per_second": {"r²SCAN+rVV10": [-39.1, -28.2, -20.8], "rev-vdW-DF2": [-31.9, -22.4, -16.0], "optB88-vdW": [-32.6, -22.9, -16.4], "spread": [7.2, 5.8, 4.8]}}}, "fastest_reaction_by_r²SCAN+rVV10_at_250_C": {"equation": "RuO₄ → its products* (Ru–O parted)", "doubts": ["Some of these results are doubtful; see the notes after them."], "sort": "the reaction of a pose as DFT relaxed it", "reaction_energy_eV": {"r²SCAN+rVV10": -6.11, "rev-vdW-DF2": -5.38, "optB88-vdW": -5.39, "spread": "0.73 eV (12%)"}, "vibrations": "estimated", "notes_on_the_results": {"doubts": ["No barrier was found on the path to its product, so its rate is an upper limit.", "That nothing hinders its way from the gas is the learned potential's finding alone.", "The search moved inhibitors by up to 1.6 Å across the face, and the energies include that. No barrier to those moves was calculated, so the layer may block more than this shows."]}}, "log10_rate_of_the_fastest_reaction_per_site_per_second": {"r²SCAN+rVV10": [4.3, 4.3, 4.2], "rev-vdW-DF2": [4.3, 4.3, 4.2], "optB88-vdW": [4.3, 4.3, 4.2], "spread": [0.0, 0.0, 0.0]}}, "SiO₂": "It wasn't calculated, since this layer isn't shown to stay at any of these temperatures, by any of the methods."}, "comparison": {"about": "These are calculated steps on ideal slabs, and no forecast of whether or where a film grows, even where the methods agree. A rule that we built on such steps called 22 of 50 published cases of selective deposition rightly (44%), where always saying “no selectivity” gets 25. What follows comes from the same states as the rates above. The precursor's uptake is how often an empty site gains it for at least a second. Where the bound molecule stays that long, every collision is assumed to count, less any that a calculated saddle before that state turns back. Otherwise it's the collisions times the chance of its likeliest reaction that leaves its central atom there. It has a range where a product can fall back or carry that atom off, or where the whole molecule, if it ignored its neighbours, would fill most sites but leaves within a second, as the further step that uses that state up takes a second or no time. Where r²SCAN+rVV10 has a by-product leave within that second, its calculated exit is the further step, and gives no range. By our own criterion the inhibitor stays where a lone molecule takes the layer's form within 100 s at 100 Pa, and then can't return to the gas within a second. A form that loses an H to a metal, or an acidic one to a bare metallic nitride's N or a metal's adsorbed O (whose hop to the metal is assumed), stays instead unless it's over 0.2 eV uphill in free energy, with that H adsorbed or gone as H₂ at 0.1 Pa, and always where we lack the H's energy. The layer is then taken to be complete, unless heat removes one of its molecules, or takes one over the top of a scission on a metal (other than a β hydrogen's), within a second, which may only thin it, and the precursor then has no rate. Nor has it where a form that wouldn't last crosses such a top, or loses one of two fragments other than H, sooner than it returns to the gas. Otherwise, where no form stays the surface is taken to be clean, though a few molecules may still break there, and where only another form does, whose layer wasn't calculated, the precursor has no rate. A layer is full by our own cut-off on what a further molecule gains, and a missing molecule's site is as it was before the inhibitor came. Further bonds, cross-links and reactions of a molecule's leftover ligands are left out, and only a few sorts of loss were searched. A form that has given off a by-product is assumed not to return, though on a hydroxylated oxide it might, by taking a neighbouring OH's proton.", "the_inhibitor's_fate": {"Ru(0001)": {"r²SCAN+rVV10": ["thins or decomposes", "thins or decomposes", "thins or decomposes"], "rev-vdW-DF2": ["thins or decomposes", "thins or decomposes", "thins or decomposes"], "optB88-vdW": ["thins or decomposes", "thins or decomposes", "thins or decomposes"]}, "SiO₂": {"r²SCAN+rVV10": ["reacts too slowly to stay", "reacts too slowly to stay", "reacts too slowly to stay"], "rev-vdW-DF2": ["reacts too slowly to stay", "reacts too slowly to stay", "reacts too slowly to stay"], "optB88-vdW": ["reacts too slowly to stay", "reacts too slowly to stay", "reacts too slowly to stay"], "HSE06-D3(BJ)": ["reacts too slowly to stay", "reacts too slowly to stay", "reacts too slowly to stay"], "ωB97M-V": ["reacts too slowly to stay", "reacts too slowly to stay", "reacts too slowly to stay"]}}, "log10_of_the_precursor's_uptake_on_Ru(0001)_over_that_on_SiO₂": {"without the inhibitor": {"r²SCAN+rVV10": ["11.3 to 23.4", "10.0 to 22.0", "9.1 to 21.1"], "rev-vdW-DF2": ["12.2 to 24.7", "10.7 to 23.1", "9.6 to 21.9"], "optB88-vdW": ["10.1 to 22.2", "9.0 to 21.1", "8.2 to 20.3"], "spread": [2.5, 2.0, 1.6]}}, "at_250_C": {"the inhibitor": "By r²SCAN+rVV10, on Ru(0001) the inhibitor thins or decomposes, and on SiO₂ it reacts too slowly to stay. On Ru(0001) heat breaks up a better-held molecule of the layer in very roughly 10^-6 s (C₃H₇ClSi* → C₃H₇* + ClSi*, +0.3 eV), though its fragments may rejoin. What that leaves can differ from the calculated gap. On Ru(0001) the layer is of what a lone molecule went on to become (Si(nPr)Cl₃ → SiC₃H₇Cl* + 2 Cl*) after scission of its Si–Cl bond, which might not happen in a crowd.", "without the inhibitor": "By r²SCAN+rVV10, on Ru(0001) the precursor binds by 4.8 eV and stays, and is assumed to be taken up at every collision, which is an upper limit, as any barrier on its way in is left out. On SiO₂ the precursor is taken up by reacting (O–H* + RuO₄ → O–RuO₃(OH)*), at under 10^-10 s⁻¹, or at about 10^-6 s⁻¹ if that product, which can fall back, is used up at once. Its calculated uptake is at least tenfold faster on Ru(0001) by all 3 methods."}}, "run_times": {"about": "Measured hours of all the calculations that this pair draws on, most of which other records share. A card is a GPU.", "programs": ["dft", "dft", "PET-MAD-S 1.6.0", "simple-dftd3 1.7"], "r²SCAN+rVV10": {"core_hours": 1121.08}, "rev-vdW-DF2": {"core_hours": 161.75}, "optB88-vdW": {"core_hours": 149.49}, "HSE06-D3(BJ)": {"core_hours": 0.34, "card_hours": 0.08}, "ωB97M-V": {"core_hours": 1.2, "card_hours": 0.16}, "searches, and other runs": {"core_hours": 256.02, "card_hours": 0.17}}}